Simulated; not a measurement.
{"formula": "ScHf2NiCu2Al3", "space_group": "Amm2", "property": "optical response and colour of a metal", "method": {"name": "r²SCAN", "program": "dft", "known_error": "In our tests on 21 metals, its reflectance near 633 nm missed the measured one by 4 percentage points in the median, but by 19 to 28 in copper, TiN and AuAl₂, and in an earlier test by 38 in VN."}, "notes": ["The spectrum is that of independent particles, without local fields or spin–orbit coupling. The free electrons' damping isn't calculated, but taken as 0.1 eV. The transitions between bands are smeared by 0.1 eV, and their lifetimes, which would smooth peaks and dips, are left out.", "A reflectance is a flat surface's at normal incidence, and the colour is that of its mirror reflection in daylight. They and ε are means over polarisations. The film is free-standing and has that mean ε, and the sunlight is AM1.5G. The sphere is far smaller than the wavelength, and a value for a range is a mean over photon energy.", "r²SCAN puts the filled d bands of Cu too high, so any transitions from them begin too low, in a true metal by some tenths of an eV.", "The lowest plasmon is taken as the first energy at which ε₁ rises through zero with an ε₂ under 2, or under 5 if that zero is sharp. The strongest peak of energy loss can lie far higher. Over 8 eV ε₁ often grazes zero, so the plasmon can be many eV wide, and another zero could have counted. Its energy hasn't been tested against measurement."], "structure": {"cell": {"a": 3.968, "b": 11.183, "c": 6.477}, "sites": [["Sc", "2a", 0, 0, 0], ["Hf", "4d", 0, 0.2056, 0.3815], ["Ni", "2a", 0, 0, 0.5849], ["Cu", "4e", 0.5, 0.1676, 0.0888], ["Al", "2b", 0.5, 0, 0.3463], ["Al", "4e", 0.5, 0.1216, 0.7083]], "relaxed_in": "r²SCAN", "starting_structure": "a calculated one from the Open Quantum Materials Database"}, "values": {"unscreened_plasma_energy_of_free_electrons_eV": 3.33, "least_unscreened_plasma_energy_over_polarisations_eV": 2.84, "polarisation_of_plasmon_and_onset": "along a", "lowest_plasmon_eV": 15.72, "interband_onset_eV": null, "reflectance_percent": {"450 nm": 52, "550 nm": 51, "633 nm": 53, "650 nm": 53}, "permittivity_at_633_nm": {"ε1": 0.55, "ε2": 19}, "interband_ε2": {"0.5 eV": 69, "0.75 eV": 44, "1 eV": 33, "1.25 eV": 23, "1.5 eV": 23, "2 eV": 19, "3 eV": 13, "5 eV": 8.8}, "colour_CIELAB": {"L*": 77, "a*": 1, "b*": -1, "C*": 2}, "sunlight_absorbed_by_an_opaque_piece_percent": 44, "daylight_through_a_10_nm_film_percent": 24, "width_of_hyperbolic_range_eV": 0.0, "absorption_of_a_small_sphere_in_water_um2_per_um3": {"400 to 700 nm": 15, "700 to 1350 nm": 6.0}, "mean_interband_ε2_from_800_to_2500_nm": 35}, "ground_state": {"method": "r²SCAN", "program": "dft", "energy_above_hull_meV_per_atom": 9, "magnetic_order": "none"}, "notes_on_the_results": {"notes": ["The free electrons' plasma energy is 3.33 eV (4.0 along a, 3.1 along b and 2.8 along c). The plasmon is given for light polarised along a, where the crystal conducts best. That polarisation's ε₁ first rises through zero at 1.47 eV, but with an ε₂ of 12 that is too damped to count as a plasmon. The lowest zero that is sharp, or has little loss, is the plasmon at 15.72 eV.", "For light polarised along a, the ε₂ of the transitions between bands is already over 1 at 0.3 eV, the lowest energy that is looked at, so no onset is given. A clear window, in which it stays under 1 just above the plasmon, is looked for only where the plasmon lies under 5 eV.", "At 633 nm, by axis, ε is 5.5 + 16i along a, −0.72 + 21i along b and −3.1 + 21i along c. Depending on the polarisation, it reflects 46% along a, 55% along b and 57% along c, a contrast of 12 points by the unrounded values.", "The absorption of a small sphere of it in water has no strong, clear peak between 0.5 and 5 eV, but rises to 52 μm² per μm³ by 5 eV. The sphere's plasmon needs ε₁ near −3.5 and a small ε₂.", "From 3.16 eV to 4.47 eV, ε₁ is negative for one polarisation and positive for another, and that is the widest of several such stretches. But to count as hyperbolic it has to be larger in size than ε₂ in both, and no such range is 0.05 eV wide. Within that stretch it comes nearest at 3.65 eV, where ε is 3.3 + 11i along a, −3.4 + 12i along b and −2.6 + 9.9i along c."]}, "run_times": {"this_property": ["r²SCAN single point with independent-particle optics (9 atoms, 420 k-points, 210-point k-mesh for the optics, 129 bands, k·p interpolation between the k-points): 92 s on 4 vCPUs (AMD EPYC)."]}}